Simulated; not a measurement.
{"molecule": "Ta(OEt)5", "what": "The cross section and rate for the ionisation of pentaethoxotantalum by electrons, with its polarisability, in the gas", "formula": "C10H25O5Ta", "ligands": {"OEt": "ethoxo"}, "about": "Each species is calculated as one molecule in vacuum, in its lowest form found. Molecules are chosen to fill series, and some have never been made.", "series": ["The ions of TaX5, in the gas", "The ions of TaCl₅₋ₙ(OEt)ₙ, in the gas", "The ions of Ta(OEt)ₙ, in the gas"], "method": {"structure": "The lowest form found of the neutral, a singlet, from starts that the learned potential OrbMol-v2 proposed. It was relaxed in ωB97X-D3(BJ), in PySCF.", "cross_section": "The binary-encounter-Bethe (BEB) model of Kim and Rudd (Phys. Rev. A 50, 3954), a formula with no fitted constant, on the binding and kinetic energies of Hartree–Fock orbitals from PySCF 2.15.1. Those are in def2-TZVP. The level with the largest share (93%) of the orbital that ωB97X-D3(BJ)'s ion lacks is moved to ωB97M-V's vertical ionisation energy, as is any that lies above that, and the others keep Hartree–Fock's energies, which are often too deep. The rates depend strongly on those levels, so they're rougher than the peak. It's the total over all the ions that a collision gives, but leaves out excitation followed by autoionisation. Orbitals of like energies are listed together. Atoms beyond Ne have that basis uncontracted, and SBKJC core potentials, after Huo and Kim (Chem. Phys. Lett. 319, 576). Ionisation from those cores is left out.", "on_G₀W₀'s_levels": "The same sum, on ωB97X-D3(BJ)'s orbitals in that basis, with their binding energies from PySCF's G₀W₀ (density-fitted, by analytic continuation), and with no level moved. Each estimates a band of the photoelectron spectrum, without spin–orbit coupling, though beyond about 20 eV a real band often breaks up into satellites. Levels that DFT puts deeper than 40 eV only keep DFT's energies, and are marked so. A level's make-up is Löwdin's, in the free atoms' orbitals.", "dipole_and_polarisability": "ωB97M-V without its VV10 term, in PySCF, with all electrons in x2c-TZVPPall and diffuse functions. The polarisability is the electronic part alone, from the dipole in small static fields."}, "checks_against_measurements": ["On 1 measured peak cross section of a transition metal's compound, BEB on Hartree–Fock's levels is off by 0.30 Å² (2.0%), but that is too few to judge. BEB on G₀W₀'s levels is off by 9.7%.", "The rates, and the cross sections away from the peak, aren't checked.", "On 23 measured first photoelectron bands of transition metals' compounds (mostly closed shells), G₀W₀ is off by a mean of 0.25 eV (2.6%) and at most 0.7 eV, which passes the limit of 5% that was set beforehand. Their deeper levels aren't checked.", "On 16 measured polarisabilities (of hydrides, halides, three metallocenes and OsO4), ωB97M-V is off by a mean of 0.31 Å³ (3.6%), which passes the limit of 6% that was set beforehand, as do its trends. It had no case like this one, so this counts as unchecked."], "vertical_ionisation_energy_eV": {"ωB97M-V": 9.51, "PBE0-D3(BJ)": 8.99, "r²SCAN-D4": 8.5, "B2GP-PLYP-D3(BJ)": 9.57}, "Hartree–Fock_orbitals_[binding_eV,kinetic_eV,electrons]": [[11.5, 54.3, 6, "moved to the ionisation energy"], [11.8, 51.6, 6], [12.2, 48.2, 2], [12.5, 40.2, 4], [12.7, 44.1, 2], [14.0, 35.5, 6], [14.3, 33.3, 10], [14.7, 34.3, 4], [15.4, 42.1, 4], [15.8, 42.5, 4], [16.1, 42.0, 2], [16.6, 41.1, 2], [16.9, 35.0, 4], [17.4, 36.8, 4], [17.7, 40.0, 2], [17.8, 34.2, 4], [18.1, 33.7, 2], [18.2, 42.0, 2], [22.5, 40.0, 8], [22.8, 39.4, 2], [27.2, 40.1, 10], [35.6, 71.0, 8], [36.3, 68.5, 2], [51.4, 46.4, 6], [90.2, 36.1, 2], [306.0, 436.0, 20], [558.8, 794.4, 10]], "BEB_cross_section_Å²": {"10 eV": 0.149, "12 eV": 0.835, "15 eV": 3.39, "20 eV": 10.9, "30 eV": 23.2, "50 eV": 34.5, "70 eV": 37.6, "100 eV": 37.6, "200 eV": 30.9, "500 eV": 18.6, "1000 eV": 11.4}, "its_peak": {"eV": 82, "Å²": 38.0}, "BEB_rate_coefficient_for_Maxwellian_electrons_m³_per_s": {"kT = 2 eV": {"value": 5.9e-16, "with_the_methods'_highest_and_lowest_ionisation_energies": [5.8e-16, 9.2e-16]}, "kT = 3 eV": {"value": 5.3e-15, "with_the_methods'_highest_and_lowest_ionisation_energies": [5.3e-15, 6.8e-15]}, "kT = 5 eV": {"value": 3.9e-14, "with_the_methods'_highest_and_lowest_ionisation_energies": [3.9e-14, 4.4e-14]}, "kT = 10 eV": {"value": 2.3e-13, "with_the_methods'_highest_and_lowest_ionisation_energies": [2.3e-13, 2.4e-13]}}, "on_G₀W₀'s_levels": {"G₀W₀_levels_[binding_eV,kinetic_eV,electrons,make-up]": [[9.9, 58.9, 6, "73% O 2p"], [10.2, 56.4, 6, "68% O 2p"], [10.7, 51.6, 2, "56% O 2p, 22% C 2p"], [11.3, 41.3, 2, "31% H 1s, 28% O 2p"], [11.3, 45.4, 4, "37% O 2p, 30% C 2p"], [13.0, 35.8, 6, "46% C 2p, 35% H 1s"], [13.3, 33.6, 10, "48% C 2p, 34% H 1s"], [13.6, 31.2, 2, "51% C 2p, 36% H 1s"], [13.6, 35.2, 2, "42% C 2p, 28% H 1s"], [14.0, 41.4, 4, "57% C 2p, 27% O 2p"], [14.3, 41.3, 6, "50% C 2p, 32% O 2p"], [15.1, 40.9, 2, "43% C 2p, 30% O 2p"], [15.4, 36.8, 2, "49% C 2p, 24% O 2p"], [15.5, 32.6, 2, "55% C 2p, 23% H 1s"], [15.8, 36.0, 6, "45% C 2p, 27% O 2p"], [16.0, 37.5, 2, "42% C 2p, 31% O 2p"], [16.2, 31.9, 4, "49% C 2p, 23% O 2p"], [16.4, 41.9, 2, "37% O 2p, 36% C 2p"], [19.8, 41.7, 2, "31% H 1s, 30% C 2s"], [20.1, 41.3, 8, "31% C 2s, 30% H 1s"], [23.7, 41.7, 10, "50% C 2s, 26% H 1s"], [29.8, 70.8, 8, "63% O 2s"], [30.3, 68.1, 2, "62% O 2s"], [46.1, 46.2, 6, "95% Ta 5p", "DFT's"], [80.4, 36.5, 2, "97% Ta 5s", "DFT's"], [280.0, 435.5, 20, "99% C 1s", "DFT's"], [522.4, 793.8, 10, "100% O 1s", "DFT's"]], "BEB_cross_section_Å²": {"10 eV": 0.0363, "12 eV": 1.35, "15 eV": 5.26, "20 eV": 14.7, "30 eV": 28.7, "50 eV": 40.7, "70 eV": 43.7, "100 eV": 43.1, "200 eV": 34.9, "500 eV": 20.8, "1000 eV": 12.7}, "its_peak": {"eV": 78, "Å²": 43.9}, "BEB_rate_coefficient_for_Maxwellian_electrons_m³_per_s": {"kT = 2 eV": 8.4e-16, "kT = 3 eV": 7.5e-15, "kT = 5 eV": 5.2e-14, "kT = 10 eV": 2.9e-13}, "agreement": "Its first level, at 9.83 eV, is 3% above ωB97M-V's vertical ionisation energy without its spin–orbit shift. Its peak is 16% above that on Hartree–Fock's levels, and its rate at kT = 3 eV is 40% above theirs."}, "in_ωB97M-V": {"dipole_moment_D": 1.43, "mean_polarisability_Å³": 28.7}, "atoms_in_ωB97X-D3(BJ)_Å": "Ta 0.000 0.000 0.000; C -3.404 -1.290 0.542; C -2.501 -1.601 -0.642; O -1.614 -0.526 -0.897; H -4.109 -2.117 0.725; H -2.806 -1.139 1.456; H -3.984 -0.373 0.356; H -1.922 -2.521 -0.452; H -3.104 -1.762 -1.552; C 1.096 -3.109 2.557; C -0.139 -2.320 2.151; O 0.063 -1.671 0.923; H 1.962 -2.437 2.662; H 1.339 -3.867 1.796; H 0.930 -3.619 3.519; H -0.379 -1.559 2.917; H -1.012 -2.994 2.065; C -1.902 2.282 2.261; C -0.392 2.144 2.134; O -0.039 0.835 1.730; H -2.389 2.096 1.290; H -2.297 1.555 2.987; H -2.176 3.295 2.596; H 0.094 2.339 3.106; H 0.001 2.876 1.408; C 1.657 -0.196 -3.300; C 2.246 0.377 -2.022; O 1.670 -0.234 -0.880; H 1.835 -1.281 -3.358; H 0.569 -0.023 -3.334; H 2.110 0.280 -4.185; H 3.335 0.202 -1.983; H 2.072 1.466 -1.975; C -0.671 3.119 -2.749; C -1.216 2.537 -1.453; O -0.263 1.715 -0.832; H -1.422 3.768 -3.228; H 0.233 3.717 -2.556; H -0.410 2.315 -3.454; H -2.125 1.939 -1.651; H -1.498 3.354 -0.762", "run_times": ["ωB97X-D3(BJ) relaxations of a neutral species, with its vibrations, and its single points in four functionals and with spin–orbit coupling, and its ions at that structure, its Hartree–Fock orbitals and its dipole in small fields, in PySCF (41 atoms): 6,116 s on 32 vCPUs (AMD EPYC).", "ωB97X-D3(BJ) single points of a neutral and its cation, with the neutral's Hartree–Fock orbitals and G0W0 levels, in PySCF (41 atoms): 1,711 s on 32 vCPUs (AMD EPYC)."]}